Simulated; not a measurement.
{"material": "amorphous SiO₂/largely crystalline HfO₂ with an oxide layer of 50% Ca and 50% Zr", "family": "dipole layers between amorphous silica and largely crystalline hafnia", "design": {"dopant": "Zr", "codopant": "Ca", "share": 50}, "added_cations_1e14_per_cm2": {"Ca": 3.63, "Zr": 3.63}, "method": "Learned potentials made this structure. NEP89 quenched the two films, and PET-MAD relaxed them, and then, with every mass set to 25 u, melted the middle of the stack at 5000 K, held it at 3200 K for 4.5 ps, cooled it to 1400 K in 9 ps and then to 100 K, and relaxed it. r²SCAN at 500 eV (PAW, Γ point, dipole correction) then relaxed it for up to 12 steps, towards 0.12 eV/Å. Atoms tagged 0 stayed where the potentials put them, and those tagged 2 moved as one body. The undoped stacks' and crystalline oxides' values were calculated beforehand in the DFT code, with the same PAW files. A threshold shift is the vacuum step of a blank, which is the same stack with a layer of HfO₂, less this stack's.", "check_against_measurements": "This method missed its check: for six elements, differences between mean shifts were 0.32 V off, where 0.25 was allowed and predicting no change gives 0.44. That supports a large change's direction, and not its size. The other quantities are unchecked. No measured shift was compared for Ca. No measured shift was compared for Zr.", "limits": "There is no silicon channel, gate metal or fixed charge, and the layer was put at the interface by hand. The potentials have no explicit long-range electrostatics. PET-MAD's energies favour large dipoles more than r²SCAN's do, so it probably exaggerates differences between layers. The slab's free faces can set its gap. The melt's height is fixed by an assumed volume for each oxide, which the added thickness mostly repeats.", "note": "This is one small glass. Its step scatters from glass to glass by 0.6 to 1.2 V, depending on the layer, so only the mean of many is a prediction. A state's shares are as the DFT code divides it among the atoms, and another division would give other shares.", "zero_of_the_shifts": "The blank only adds HfO₂ to HfO₂, which should shift nothing, yet its vacuum step lies 0.26 ± 0.05 V from that of the stack with no layer, for an unknown cause. So the zero of these shifts is unsure by about that much, and those from the blank were mostly more negative than the measured ones.", "threshold_shift_of_all_cells_V": {"mean": -0.482, "standard_error": 0.075, "cells": 127, "mean_from_the_stack_with_no_layer": -0.213}, "r2SCAN": {"vacuum_step_hafnia_less_silica_eV": -1.723, "slab_gap_eV": 3.492, "highest_filled_state_shares": {"Si": 0.05, "O": 0.94, "Hf": 0.0, "Ca": 0.01, "Zr": 0.0}, "lowest_empty_state_shares": {"Si": 0.0, "O": 0.4, "Hf": 0.59, "Ca": 0.0, "Zr": 0.01}, "threshold_shift_V": -0.11, "largest_force_left_eV_per_angstrom": 0.054, "dopants": {"Ca": {"effective_coordination_number": 4.39, "oxygen_bond_angstrom": 2.289, "share_of_its_oxygens_on_Si": 0.71, "share_of_its_oxygens_on_Hf": 0.29}, "Zr": {"effective_coordination_number": 5.34, "oxygen_bond_angstrom": 2.092, "share_of_its_oxygens_on_Si": 0.44, "share_of_its_oxygens_on_Hf": 0.5}}, "Si_O_Si_bridges": 41, "oxygens_on_one_Si": 14, "O_O_bonds": 0}, "structure_from_the_learned_potentials": {"cell_angstrom": [10.5, 10.5, 29.0], "elements": "Si O O O O Si O Si O O O O O O O O Si O O O O Si Si O Si Si Si Si O O O O O O O O O Si O O O Si Si O O O Si O Si Si Si Si O O Si O O O O O O O Si Si O O Si Si O Si O O Hf O O O Hf O O Hf O Hf Hf Hf O O O Hf Hf Hf O O O O O O O O O O O Hf O Hf Hf O O O Hf Hf O Hf O Hf O O O O O Hf Hf O O O O O Hf O O O O Hf Hf O Hf O O O O O O O Hf Hf O Ca Zr O O O O Ca O Ca Zr O Zr O O Ca O O Zr O", "tags": "11111001100110100000000001110111011111111100100110011011011010110000000121211111112121121212121212212222112111111121222221222111221221112222122211111111111111111111", "positions_angstrom": [[2.648, 9.752, 10.984], [8.688, 3.794, 14.374], [9.282, 8.886, 13.312], [2.808, 8.111, 11.041], [3.946, 0.002, 10.375], [8.188, 0.898, 6.907], [1.486, 5.811, 5.258], [3.542, 1.28, 12.875], [1.128, 6.836, 12.427], [5.612, 6.841, 7.254], [10.018, 4.666, 8.517], [8.929, 3.073, 11.635], [3.228, 4.653, 14.076], [2.063, 1.444, 7.878], [8.564, 8.813, 10.627], [3.98, 1.221, 5.929], [5.26, 0.381, 6.5], [0.76, 6.857, 7.573], [5.217, 0.581, 8.1], [10.128, 4.132, 6.011], [8.543, 2.496, 7.234], [6.962, 6.324, 8.053], [1.515, 7.2, 6.167], [6.756, 0.891, 6.095], [4.861, 9.972, 9.209], [2.16, 6.632, 11.168], [10.01, 1.789, 11.332], [9.466, 9.721, 14.725], [9.312, 0.175, 5.933], [3.414, 2.804, 12.101], [9.294, 5.511, 12.535], [1.122, 4.307, 12.678], [3.102, 7.544, 6.381], [3.268, 5.436, 11.619], [5.398, 9.541, 14.836], [2.616, 10.471, 12.433], [6.249, 9.451, 9.826], [3.402, 4.51, 15.698], [1.472, 10.135, 9.987], [10.493, 1.659, 9.685], [6.45, 5.568, 9.375], [6.078, 0.031, 13.718], [1.259, 4.335, 5.971], [4.125, 8.691, 8.516], [1.513, 5.952, 9.848], [7.865, 5.227, 7.188], [2.407, 1.551, 6.248], [0.29, 5.798, 14.765], [0.277, 5.632, 13.142], [0.943, 5.465, 8.394], [9.067, 4.085, 7.266], [7.728, 9.129, 9.247], [7.018, 9.712, 12.71], [0.387, 9.993, 7.797], [8.494, 9.616, 12.045], [0.434, 9.54, 15.289], [1.448, 0.438, 5.552], [8.987, 0.553, 11.564], [7.386, 3.144, 16.436], [7.754, 7.709, 8.486], [0.704, 1.797, 12.345], [8.077, 10.421, 8.252], [8.457, 4.118, 12.778], [2.729, 4.188, 12.634], [0.643, 8.482, 5.614], [5.111, 9.277, 6.176], [0.287, 9.986, 6.174], [4.492, 8.036, 7.059], [2.027, 2.975, 5.514], [0.948, 0.635, 8.798], [1.867, 4.512, 7.474], [3.23, 1.53, 14.405], [8.542, 9.75, 22.204], [0.811, 4.903, 17.736], [4.661, 9.743, 23.69], [6.034, 2.722, 19.908], [10.252, 0.993, 19.526], [3.699, 1.059, 17.977], [8.848, 1.096, 17.976], [2.392, 6.228, 18.384], [0.92, 6.265, 19.886], [5.049, 8.032, 19.667], [0.707, 0.989, 23.301], [2.374, 9.725, 18.156], [7.426, 1.001, 21.92], [8.078, 5.811, 16.242], [8.843, 6.217, 20.032], [5.958, 0.996, 23.314], [7.63, 6.267, 18.309], [3.299, 6.234, 22.21], [3.59, 9.745, 19.926], [1.852, 9.736, 23.728], [6.359, 4.582, 18.216], [4.661, 6.238, 23.691], [3.03, 6.026, 16.265], [1.853, 6.234, 23.728], [1.2, 0.913, 17.968], [7.106, 6.25, 23.742], [1.856, 2.735, 23.727], [1.227, 7.942, 17.924], [4.711, 4.494, 21.726], [0.709, 7.987, 23.305], [4.707, 0.991, 21.729], [0.708, 4.487, 23.304], [2.361, 2.659, 18.256], [6.169, 6.395, 19.793], [4.664, 2.746, 23.683], [8.881, 4.467, 18.173], [7.462, 2.822, 18.498], [10.302, 8.004, 19.59], [8.834, 9.841, 19.956], [4.973, 0.97, 19.586], [4.939, 3.946, 15.794], [10.262, 4.571, 19.635], [9.954, 1.001, 21.717], [3.535, 2.616, 20.049], [9.958, 7.995, 21.721], [4.711, 7.986, 21.732], [9.911, 9.75, 23.675], [5.958, 4.496, 23.316], [8.544, 6.25, 22.209], [3.609, 6.26, 20.119], [7.429, 7.998, 21.924], [7.107, 2.748, 23.736], [7.104, 9.748, 23.733], [6.187, 9.726, 19.694], [4.954, 4.55, 19.671], [6.368, 1.025, 17.918], [2.18, 0.986, 21.913], [9.912, 6.244, 23.682], [8.827, 2.725, 20.071], [8.542, 2.751, 22.205], [3.297, 9.737, 22.211], [0.86, 9.724, 19.743], [7.694, 9.755, 18.207], [3.851, 7.752, 18.111], [9.956, 4.498, 21.72], [2.184, 7.985, 21.92], [7.429, 4.503, 21.925], [2.18, 4.486, 21.914], [0.834, 2.827, 19.611], [9.914, 2.746, 23.677], [5.96, 7.994, 23.318], [3.297, 2.738, 22.206], [9.378, 0.785, 14.225], [1.022, 1.432, 14.572], [8.412, 1.542, 15.776], [5.077, 0.821, 12.701], [6.852, 4.504, 12.902], [5.622, 6.511, 15.168], [3.121, 9.2, 16.292], [5.558, 4.785, 11.055], [6.678, 1.237, 14.642], [1.528, 7.724, 15.462], [6.683, 4.788, 15.139], [10.175, 2.639, 16.124], [4.888, 8.068, 16.146], [8.353, 9.84, 15.994], [6.351, 8.108, 17.654], [4.793, 1.58, 15.996], [3.478, 4.459, 18.342], [2.506, 3.273, 16.288], [9.826, 4.551, 16.215], [8.861, 7.991, 18.168]]}, "structure_after_r2SCAN": {"cell_angstrom": [10.5, 10.5, 29.0], "elements": "Si O O O O Si O Si O O O O O O O O Si O O O O Si Si O Si Si Si Si O O O O O O O O O Si O O O Si Si O O O Si O Si Si Si Si O O Si O O O O O O O Si Si O O Si Si O Si O O Hf O O O Hf O O Hf O Hf Hf Hf O O O Hf Hf Hf O O O O O O O O O O O Hf O Hf Hf O O O Hf Hf O Hf O Hf O O O O O Hf Hf O O O O O Hf O O O O Hf Hf O Hf O O O O O O O Hf Hf O Ca Zr O O O O Ca O Ca Zr O Zr O O Ca O O Zr O", "tags": "11111001100110100000000001110111011111111100100110011011011010110000000121211111112121121212121212212222112111111121222221222111221221112222122211111111111111111111", "positions_angstrom": [[2.663, 9.795, 10.954], [8.885, 3.92, 14.124], [9.439, 8.889, 13.162], [2.91, 8.171, 10.95], [3.909, 0.09, 10.298], [8.188, 0.898, 6.907], [1.486, 5.811, 5.258], [3.698, 1.342, 12.692], [1.322, 6.893, 12.363], [5.612, 6.841, 7.254], [10.018, 4.666, 8.517], [9.02, 3.131, 11.446], [3.435, 4.701, 13.846], [2.063, 1.444, 7.878], [8.647, 8.832, 10.536], [3.98, 1.221, 5.929], [5.26, 0.381, 6.5], [0.76, 6.857, 7.573], [5.217, 0.581, 8.1], [10.128, 4.132, 6.011], [8.543, 2.496, 7.234], [6.962, 6.324, 8.053], [1.515, 7.2, 6.167], [6.756, 0.891, 6.095], [4.861, 9.972, 9.209], [2.296, 6.679, 11.06], [10.081, 1.836, 11.215], [9.619, 9.733, 14.564], [9.312, 0.175, 5.933], [3.558, 2.844, 11.876], [9.478, 5.599, 12.281], [1.267, 4.346, 12.509], [3.102, 7.544, 6.381], [3.405, 5.472, 11.434], [5.547, 9.728, 14.699], [2.72, 10.511, 12.409], [6.25, 9.452, 9.834], [3.625, 4.586, 15.463], [1.431, 10.16, 10.022], [10.496, 1.705, 9.58], [6.47, 5.55, 9.359], [6.239, 0.136, 13.531], [1.259, 4.335, 5.971], [4.125, 8.691, 8.516], [1.539, 5.975, 9.821], [7.865, 5.227, 7.188], [2.407, 1.551, 6.248], [0.439, 5.835, 14.585], [0.427, 5.67, 12.973], [0.943, 5.465, 8.394], [9.067, 4.085, 7.266], [7.726, 9.131, 9.224], [7.153, 9.721, 12.601], [0.387, 9.993, 7.797], [8.623, 9.64, 11.934], [0.57, 9.55, 15.161], [1.448, 0.438, 5.552], [9.068, 0.596, 11.467], [7.683, 3.28, 16.178], [7.754, 7.709, 8.486], [0.811, 1.85, 12.185], [8.077, 10.421, 8.252], [8.604, 4.231, 12.545], [2.868, 4.223, 12.439], [0.643, 8.482, 5.614], [5.111, 9.277, 6.176], [0.287, 9.986, 6.174], [4.492, 8.036, 7.059], [2.027, 2.975, 5.514], [0.948, 0.635, 8.798], [1.867, 4.512, 7.474], [3.428, 1.67, 14.209], [8.821, 9.845, 21.917], [1.035, 4.977, 17.485], [4.94, 9.838, 23.403], [6.281, 2.817, 19.636], [10.498, 1.079, 19.237], [3.928, 1.132, 17.704], [9.078, 1.174, 17.708], [2.619, 6.309, 18.122], [1.183, 6.35, 19.639], [5.29, 8.127, 19.38], [0.987, 1.083, 23.014], [2.596, 9.802, 17.874], [7.706, 1.096, 21.634], [8.275, 5.916, 15.996], [9.108, 6.321, 19.747], [6.238, 1.091, 23.027], [7.862, 6.372, 18.039], [3.578, 6.329, 21.923], [3.842, 9.837, 19.65], [2.132, 9.831, 23.441], [6.593, 4.676, 17.94], [4.941, 6.332, 23.405], [3.256, 6.109, 16.007], [2.133, 6.328, 23.442], [1.425, 1.0, 17.675], [7.386, 6.344, 23.455], [2.136, 2.829, 23.441], [1.442, 8.005, 17.663], [4.991, 4.588, 21.44], [0.989, 8.081, 23.018], [4.987, 1.086, 21.442], [0.988, 4.581, 23.017], [2.596, 2.738, 18.0], [6.419, 6.491, 19.527], [4.944, 2.84, 23.396], [9.105, 4.56, 17.928], [7.709, 2.923, 18.244], [10.547, 8.085, 19.302], [9.093, 9.927, 19.68], [5.218, 1.065, 19.302], [5.17, 4.045, 15.561], [10.52, 4.666, 19.355], [10.234, 1.095, 21.43], [3.789, 2.703, 19.766], [10.238, 8.089, 21.434], [4.991, 8.08, 21.445], [10.191, 9.844, 23.388], [6.237, 4.591, 23.029], [8.824, 6.344, 21.923], [3.871, 6.367, 19.829], [7.709, 8.092, 21.637], [7.387, 2.842, 23.449], [7.383, 9.842, 23.446], [6.43, 9.832, 19.42], [5.204, 4.65, 19.388], [6.604, 1.144, 17.629], [2.46, 1.081, 21.626], [10.192, 6.339, 23.396], [9.083, 2.808, 19.792], [8.822, 2.845, 21.918], [3.577, 9.832, 21.924], [1.109, 9.809, 19.452], [7.92, 9.835, 17.95], [4.055, 7.872, 17.838], [10.235, 4.593, 21.434], [2.464, 8.079, 21.633], [7.708, 4.598, 21.639], [2.46, 4.58, 21.628], [1.078, 2.908, 19.343], [10.194, 2.841, 23.39], [6.24, 8.088, 23.032], [3.576, 2.832, 21.919], [9.568, 0.787, 14.038], [1.224, 1.381, 14.388], [8.592, 1.605, 15.542], [5.224, 0.867, 12.48], [7.005, 4.604, 12.691], [5.821, 6.633, 14.912], [3.267, 9.257, 16.001], [5.601, 4.545, 10.905], [6.874, 1.377, 14.373], [1.707, 7.751, 15.192], [6.884, 4.92, 14.883], [10.378, 2.672, 15.842], [5.068, 8.161, 15.902], [8.472, 9.887, 15.779], [6.557, 8.183, 17.412], [5.015, 1.682, 15.761], [3.716, 4.547, 18.078], [2.728, 3.364, 16.06], [9.988, 4.569, 15.976], [9.088, 8.088, 17.895]]}, "run_times": ["melt and quench of 2 cells with the learned potential PET-MAD, 64 runs (164 atoms): 1,963 to 5,732 s each on 4 vCPUs (AMD EPYC, Intel Xeon).", "r²SCAN relaxation, 127 runs (164 atoms): 104 to 916 s each on 16 vCPUs (AMD EPYC, Intel Xeon).", "HSE06 single point, 4 runs (164 atoms): 477 to 692 s each on 16 vCPUs (AMD EPYC, Intel Xeon)."]}